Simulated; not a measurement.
{"material": "amorphous Y₀.₇Zr₀.₃O₁.₆₅ on 4H-SiC", "family": "amorphous insulators on GaN and silicon carbide", "design": {"channel": "4H-SiC", "host": "Y", "guest": "Zr", "share": 0.3, "nitrogen": 0}, "what": "one periodic stack of amorphous Y₀.₇Zr₀.₃O₁.₆₅ and 4H-SiC(0001), with two interfaces", "formula": "Y24Zr10C120H24O68Si120", "method": "Quenched from the melt with the learned potential PET-MAD, and partly relaxed in r²SCAN with the channel's inner planes held. The barriers use this stack's line-up, HSE06 edges for the channel, and dielectric-dependent PBE0 edges for the vibrating glass. The channel is two mirrored halves, whose backs are capped with hydrogen and face each other across a gap.", "check_against_measurements": {"summary": "Barriers for holes were compared with 18 photoemission values from three groups, mostly of simple oxides on GaN. A change of insulator within one group's values was 0.63 eV off, against 1.03 eV for predicting no change, but among the metal oxides alone it was hardly better than predicting no change. Barriers for electrons failed the same check (1.6 eV off, no better than no change), and oxynitrides, the interface's own dipole and the other properties are unchecked.", "properties": {"barrier for holes": {"bar": "missed, with an error in a change of 0.63 eV, where 0.5 was allowed and predicting no change gives 1.03", "least_change_taken_as_resolved": "0.65 eV"}}, "failed": {"barrier for electrons": "an error in a change of 1.63 eV, against a bar of 0.50 and 1.60 for predicting no change"}}, "known_limit": "Against 12 measured cases on GaN and SiC, ten of this method's conduction edges were within about 0.8 eV, as often high as low. MgO's was about 3 eV too low, and that of an oxide of Al and Ti 1.5 eV too high. So a change in the barrier for electrons between insulators was no better than predicting none.", "caveats": ["By our own rule, a cell is partly crystallised if its cations' strongest Bragg peak is over half a perfect crystal's. Glassy ones have 0.15 to 0.4 of it, and some lie between.", "The hybrid's gaps of these glasses can miss those of real films by about 2 eV either way. Silica's is 9.9 eV against a measured 8.9 (Afanas'ev and Stesmans, 2000), and MgO's barriers on GaN are 2.3 eV for holes and 0.1 for electrons, against a measured 1.2 and 2.8 (Supardan and colleagues, 2019)."], "caution": "Some of these results are doubtful; see the notes after them.", "quench_ps": 13.8, "partly_crystallised": false, "strongest_bragg_peak_of_the_cations": 0.368, "barriers_ev": {"electrons": -0.148, "holes": 3.04}, "r2scan_gap_at_one_k_point_ev": 2.18, "largest_force_left_ev_angstrom": 0.068, "structure_from_learned_potential": {"lattice_angstrom": [[9.228, 5.328, 0.0], [-9.228, 5.328, 0.0], [0.0, 0.0, 44.67]], "sites_fractional": [["Si", 0.0006, 0.5012, 0.6135], ["Si", 0.168, 0.8327, 0.6135], ["Si", 0.0004, 0.9962, 0.6135], ["Si", 0.1578, 0.3259, 0.6138], ["Si", 0.3302, 0.662, 0.6129], ["Si", 0.3295, 0.1695, 0.6142], ["Si", 0.5011, 0.5024, 0.6141], ["Si", 0.6671, 0.8372, 0.6143], ["Si", 0.4959, 0.9996, 0.6154], ["Si", 0.6642, 0.3332, 0.6136], ["Si", 0.8319, 0.6661, 0.6135], ["Si", 0.83, 0.1688, 0.6152], ["C", 0.1672, 0.6669, 0.599], ["C", 0.3322, 0.002, 0.6001], ["C", 0.1632, 0.1646, 0.5992], ["C", 0.3297, 0.4946, 0.6002], ["C", 0.4974, 0.8332, 0.6005], ["C", 0.4988, 0.335, 0.5999], ["C", 0.6662, 0.6686, 0.5998], ["C", 0.8345, 0.0026, 0.6003], ["C", 0.6628, 0.165, 0.6004], ["C", 0.8316, 0.4995, 0.5997], ["C", 0.9999, 0.8306, 0.5995], ["C", 0.9968, 0.3326, 0.5996], ["Si", 0.1667, 0.6668, 0.557], ["Si", 0.3333, 0.0005, 0.5576], ["Si", 0.1659, 0.1663, 0.5572], ["Si", 0.3325, 0.4986, 0.5574], ["Si", 0.4996, 0.8337, 0.5577], ["Si", 0.4998, 0.3338, 0.5574], ["Si", 0.6666, 0.667, 0.5574], ["Si", 0.8336, 0.0008, 0.5577], ["Si", 0.6659, 0.166, 0.5577], ["Si", 0.8329, 0.4998, 0.5573], ["Si", 1.0, 0.8328, 0.5572], ["Si", 0.9993, 0.3328, 0.5574], ["C", 0.1667, 0.5, 0.5431], ["C", 0.3333, 0.8333, 0.5431], ["C", 0.1667, 1.0, 0.5431], ["C", 0.3333, 0.3333, 0.5431], ["C", 0.5, 0.6667, 0.5431], ["C", 0.5, 0.1667, 0.5431], ["C", 0.6667, 0.5, 0.5431], ["C", 0.8333, 0.8333, 0.5431], ["C", 0.6667, 1.0, 0.5431], ["C", 0.8333, 0.3333, 0.5431], ["C", 0.0, 0.6667, 0.5431], ["C", 0.0, 0.1667, 0.5431], ["Si", 0.1667, 0.5, 0.5008], ["Si", 0.3333, 0.8333, 0.5008], ["Si", 0.1667, 1.0, 0.5008], ["Si", 0.3333, 0.3333, 0.5008], ["Si", 0.5, 0.6667, 0.5008], ["Si", 0.5, 0.1667, 0.5008], ["Si", 0.6667, 0.5, 0.5008], ["Si", 0.8333, 0.8333, 0.5008], ["Si", 0.6667, 1.0, 0.5008], ["Si", 0.8333, 0.3333, 0.5008], ["Si", 0.0, 0.6667, 0.5008], ["Si", 0.0, 0.1667, 0.5008], ["C", 0.1667, 0.6667, 0.4866], ["C", 0.3333, 0.0, 0.4866], ["C", 0.1667, 0.1667, 0.4866], ["C", 0.3333, 0.5, 0.4866], ["C", 0.5, 0.8333, 0.4866], ["C", 0.5, 0.3333, 0.4866], ["C", 0.6667, 0.6667, 0.4866], ["C", 0.8333, 0.0, 0.4866], ["C", 0.6667, 0.1667, 0.4866], ["C", 0.8333, 0.5, 0.4866], ["C", 0.0, 0.8333, 0.4866], ["C", 0.0, 0.3333, 0.4866], ["Si", 0.1667, 0.6667, 0.4444], ["Si", 0.3333, 0.0, 0.4444], ["Si", 0.1667, 0.1667, 0.4444], ["Si", 0.3333, 0.5, 0.4444], ["Si", 0.5, 0.8333, 0.4444], ["Si", 0.5, 0.3333, 0.4444], ["Si", 0.6667, 0.6667, 0.4444], ["Si", 0.8333, 0.0, 0.4444], ["Si", 0.6667, 0.1667, 0.4444], ["Si", 0.8333, 0.5, 0.4444], ["Si", 0.0, 0.8333, 0.4444], ["Si", 0.0, 0.3333, 0.4444], ["C", 1.0, 0.5, 0.4304], ["C", 0.1667, 0.8333, 0.4304], ["C", 0.0, 0.0, 0.4304], ["C", 0.1667, 0.3333, 0.4304], ["C", 0.3333, 0.6667, 0.4304], ["C", 0.3333, 0.1667, 0.4304], ["C", 0.5, 0.5, 0.4304], ["C", 0.6667, 0.8333, 0.4304], ["C", 0.5, 1.0, 0.4304], ["C", 0.6667, 0.3333, 0.4304], ["C", 0.8333, 0.6667, 0.4304], ["C", 0.8333, 0.1667, 0.4304], ["Si", 1.0, 0.5, 0.388], ["Si", 0.1667, 0.8333, 0.388], ["Si", 0.0, 0.0, 0.388], ["Si", 0.1667, 0.3333, 0.388], ["Si", 0.3333, 0.6667, 0.388], ["Si", 0.3333, 0.1667, 0.388], ["Si", 0.5, 0.5, 0.388], ["Si", 0.6667, 0.8333, 0.388], ["Si", 0.5, 1.0, 0.388], ["Si", 0.6667, 0.3333, 0.388], ["Si", 0.8333, 0.6667, 0.388], ["Si", 0.8333, 0.1667, 0.388], ["C", 0.1667, 0.6667, 0.3739], ["C", 0.3333, 0.0, 0.3739], ["C", 0.1667, 0.1667, 0.3739], ["C", 0.3333, 0.5, 0.3739], ["C", 0.5, 0.8333, 0.3739], ["C", 0.5, 0.3333, 0.3739], ["C", 0.6667, 0.6667, 0.3739], ["C", 0.8333, 0.0, 0.3739], ["C", 0.6667, 0.1667, 0.3739], ["C", 0.8333, 0.5, 0.3739], ["C", 0.0, 0.8333, 0.3739], ["C", 0.0, 0.3333, 0.3739], ["H", 0.1667, 0.6667, 0.3499], ["H", 0.3333, 0.0, 0.3499], ["H", 0.1667, 0.1667, 0.3499], ["H", 0.3333, 0.5, 0.3499], ["H", 0.5, 0.8333, 0.3499], ["H", 0.5, 0.3333, 0.3499], ["H", 0.6667, 0.6667, 0.3499], ["H", 0.8333, 0.0, 0.3499], ["H", 0.6667, 0.1667, 0.3499], ["H", 0.8333, 0.5, 0.3499], ["H", 0.0, 0.8333, 0.3499], ["H", 0.0, 0.3333, 0.3499], ["Si", 0.995, 0.5009, 0.0014], ["Si", 0.1697, 0.8353, 0.0001], ["Si", 0.002, 0.0044, 0.9994], ["Si", 0.1663, 0.3383, 0.9999], ["Si", 0.3349, 0.6702, 0.0018], ["Si", 0.3381, 0.1723, 0.9989], ["Si", 0.5054, 0.5063, 1.0], ["Si", 0.673, 0.8375, 0.0001], ["Si", 0.5025, 0.0041, 0.9988], ["Si", 0.666, 0.3362, 0.9993], ["Si", 0.8376, 0.6738, 0.0], ["Si", 0.8351, 0.1685, 0.0001], ["C", 0.1659, 0.6671, 0.0146], ["C", 0.3368, 0.0045, 0.0133], ["C", 0.1696, 0.1714, 0.0129], ["C", 0.3347, 0.5022, 0.014], ["C", 0.5036, 0.8383, 0.0137], ["C", 0.5016, 0.3367, 0.014], ["C", 0.6705, 0.6712, 0.0144], ["C", 0.837, 0.0037, 0.0144], ["C", 0.6679, 0.1698, 0.0132], ["C", 0.8304, 0.5027, 0.0143], ["C", 0.0039, 0.8391, 0.0139], ["C", 0.0003, 0.3359, 0.0144], ["Si", 0.1663, 0.6667, 0.0566], ["Si", 0.3342, 0.001, 0.0559], ["Si", 0.1673, 0.1674, 0.0559], ["Si", 0.3334, 0.4999, 0.0564], ["Si", 0.5009, 0.8347, 0.0562], ["Si", 0.5004, 0.3338, 0.0562], ["Si", 0.6674, 0.6674, 0.0563], ["Si", 0.8341, 0.0004, 0.0564], ["Si", 0.6666, 0.1671, 0.056], ["Si", 0.8322, 0.5003, 0.0564], ["Si", 0.0005, 0.8345, 0.0562], ["Si", 0.0002, 0.3336, 0.0565], ["C", 0.1667, 0.5, 0.0703], ["C", 0.3333, 0.8333, 0.0703], ["C", 0.1667, 1.0, 0.0703], ["C", 0.3333, 0.3333, 0.0703], ["C", 0.5, 0.6667, 0.0703], ["C", 0.5, 0.1667, 0.0703], ["C", 0.6667, 0.5, 0.0703], ["C", 0.8333, 0.8333, 0.0703], ["C", 0.6667, 1.0, 0.0703], ["C", 0.8333, 0.3333, 0.0703], ["C", 0.0, 0.6667, 0.0703], ["C", 0.0, 0.1667, 0.0703], ["Si", 0.1667, 0.5, 0.1127], ["Si", 0.3333, 0.8333, 0.1127], ["Si", 0.1667, 1.0, 0.1127], ["Si", 0.3333, 0.3333, 0.1127], ["Si", 0.5, 0.6667, 0.1127], ["Si", 0.5, 0.1667, 0.1127], ["Si", 0.6667, 0.5, 0.1127], ["Si", 0.8333, 0.8333, 0.1127], ["Si", 0.6667, 1.0, 0.1127], ["Si", 0.8333, 0.3333, 0.1127], ["Si", 0.0, 0.6667, 0.1127], ["Si", 0.0, 0.1667, 0.1127], ["C", 0.1667, 0.6667, 0.1269], ["C", 0.3333, 0.0, 0.1269], ["C", 0.1667, 0.1667, 0.1269], ["C", 0.3333, 0.5, 0.1269], ["C", 0.5, 0.8333, 0.1269], ["C", 0.5, 0.3333, 0.1269], ["C", 0.6667, 0.6667, 0.1269], ["C", 0.8333, 0.0, 0.1269], ["C", 0.6667, 0.1667, 0.1269], ["C", 0.8333, 0.5, 0.1269], ["C", 0.0, 0.8333, 0.1269], ["C", 0.0, 0.3333, 0.1269], ["Si", 0.1667, 0.6667, 0.1691], ["Si", 0.3333, 0.0, 0.1691], ["Si", 0.1667, 0.1667, 0.1691], ["Si", 0.3333, 0.5, 0.1691], ["Si", 0.5, 0.8333, 0.1691], ["Si", 0.5, 0.3333, 0.1691], ["Si", 0.6667, 0.6667, 0.1691], ["Si", 0.8333, 0.0, 0.1691], ["Si", 0.6667, 0.1667, 0.1691], ["Si", 0.8333, 0.5, 0.1691], ["Si", 0.0, 0.8333, 0.1691], ["Si", 0.0, 0.3333, 0.1691], ["C", 1.0, 0.5, 0.1831], ["C", 0.1667, 0.8333, 0.1831], ["C", 0.0, 0.0, 0.1831], ["C", 0.1667, 0.3333, 0.1831], ["C", 0.3333, 0.6667, 0.1831], ["C", 0.3333, 0.1667, 0.1831], ["C", 0.5, 0.5, 0.1831], ["C", 0.6667, 0.8333, 0.1831], ["C", 0.5, 1.0, 0.1831], ["C", 0.6667, 0.3333, 0.1831], ["C", 0.8333, 0.6667, 0.1831], ["C", 0.8333, 0.1667, 0.1831], ["Si", 1.0, 0.5, 0.2255], ["Si", 0.1667, 0.8333, 0.2255], ["Si", 0.0, 0.0, 0.2255], ["Si", 0.1667, 0.3333, 0.2255], ["Si", 0.3333, 0.6667, 0.2255], ["Si", 0.3333, 0.1667, 0.2255], ["Si", 0.5, 0.5, 0.2255], ["Si", 0.6667, 0.8333, 0.2255], ["Si", 0.5, 1.0, 0.2255], ["Si", 0.6667, 0.3333, 0.2255], ["Si", 0.8333, 0.6667, 0.2255], ["Si", 0.8333, 0.1667, 0.2255], ["C", 0.1667, 0.6667, 0.2396], ["C", 0.3333, 0.0, 0.2396], ["C", 0.1667, 0.1667, 0.2396], ["C", 0.3333, 0.5, 0.2396], ["C", 0.5, 0.8333, 0.2396], ["C", 0.5, 0.3333, 0.2396], ["C", 0.6667, 0.6667, 0.2396], ["C", 0.8333, 0.0, 0.2396], ["C", 0.6667, 0.1667, 0.2396], ["C", 0.8333, 0.5, 0.2396], ["C", 0.0, 0.8333, 0.2396], ["C", 0.0, 0.3333, 0.2396], ["H", 0.1667, 0.6667, 0.2635], ["H", 0.3333, 0.0, 0.2635], ["H", 0.1667, 0.1667, 0.2635], ["H", 0.3333, 0.5, 0.2635], ["H", 0.5, 0.8333, 0.2635], ["H", 0.5, 0.3333, 0.2635], ["H", 0.6667, 0.6667, 0.2635], ["H", 0.8333, 0.0, 0.2635], ["H", 0.6667, 0.1667, 0.2635], ["H", 0.8333, 0.5, 0.2635], ["H", 0.0, 0.8333, 0.2635], ["H", 0.0, 0.3333, 0.2635], ["O", 0.3007, 0.9126, 0.8022], ["Y", 0.0298, 0.7056, 0.8673], ["Y", 0.6098, 0.4326, 0.8593], ["O", 0.6602, 0.3326, 0.9619], ["O", 0.946, 0.3023, 0.8407], ["O", 0.6713, 0.8451, 0.6505], ["Y", 0.7485, 0.2039, 0.7482], ["O", 0.4728, 0.1985, 0.835], ["O", 0.6675, 0.2213, 0.9021], ["Zr", 0.4989, 0.1614, 0.9304], ["O", 0.1272, 0.9351, 0.8532], ["O", 0.1736, 0.829, 0.6506], ["O", 0.8317, 0.6682, 0.6506], ["O", 0.028, 0.6944, 0.8159], ["Y", 0.351, 0.3749, 0.933], ["O", 0.1579, 0.3411, 0.9621], ["O", 0.0499, 0.6629, 0.9134], ["Zr", 0.2752, 0.2849, 0.7402], ["Zr", 0.2336, 0.6914, 0.8057], ["O", 0.2358, 0.6692, 0.8502], ["Y", 0.6636, 0.6999, 0.6827], ["O", 0.6435, 0.286, 0.7164], ["Y", 0.5483, 0.0366, 0.8135], ["O", 0.8344, 0.4703, 0.8638], ["O", 0.4575, 0.693, 0.7061], ["O", 0.3327, 0.5479, 0.9099], ["O", 0.2305, 0.4615, 0.731], ["O", 0.3734, 0.1868, 0.7645], ["Y", 0.6562, 0.7116, 0.8049], ["Zr", 0.4184, 0.6394, 0.7506], ["O", 0.0856, 0.6574, 0.7064], ["O", 0.4841, 0.3253, 0.9022], ["O", 0.0094, 0.9877, 0.6502], ["O", 0.3207, 0.0209, 0.9076], ["O", 0.4304, 0.3802, 0.7109], ["O", 0.1746, 0.8323, 0.9642], ["O", 0.8739, 0.0981, 0.7622], ["O", 0.6806, 0.842, 0.9638], ["O", 0.328, 0.1829, 0.6503], ["O", 0.8516, 0.0867, 0.8964], ["Y", 0.9096, 0.1248, 0.8097], ["Y", 0.4025, 0.615, 0.8651], ["O", 0.3522, 0.1833, 0.9618], ["Y", 0.1569, 0.5608, 0.9342], ["O", 0.7475, 0.2162, 0.7983], ["Y", 0.8266, 0.5227, 0.9346], ["Y", 0.8421, 0.4346, 0.6819], ["O", 0.9381, 0.3378, 0.7153], ["O", 0.0058, 0.0148, 0.962], ["O", 0.7063, 0.9608, 0.8308], ["Zr", 0.3953, 0.3038, 0.8062], ["O", 0.9764, 0.4943, 0.965], ["Y", 0.003, 0.8035, 0.6812], ["Y", 0.7659, 0.871, 0.8745], ["O", 0.6599, 0.3307, 0.6507], ["Y", 0.5165, 0.8213, 0.9369], ["O", 0.3836, 0.4429, 0.7745], ["Y", 0.659, 0.4729, 0.7423], ["Y", 0.2801, 0.1458, 0.872], ["O", 0.6379, 0.6937, 0.755], ["Y", 0.8773, 0.4459, 0.8093], ["Zr", 0.063, 0.52, 0.7391], ["Y", 0.9593, 0.1199, 0.6786], ["O", 0.323, 0.6471, 0.6499], ["O", 0.5092, 0.5106, 0.964], ["O", 0.6313, 0.6515, 0.8529], ["O", 0.86, 0.8924, 0.7014], ["O", 0.3365, 0.6745, 0.9652], ["O", 0.8917, 0.8862, 0.8012], ["O", 0.7905, 0.6016, 0.7072], ["Y", 0.3165, 0.4711, 0.6775], ["O", 0.004, 0.5069, 0.6495], ["O", 0.5561, 0.8127, 0.8903], ["Zr", 0.3264, 0.9642, 0.7529], ["O", 1.0, 0.3571, 0.9121], ["O", 0.8529, 0.4576, 0.7592], ["O", 0.2824, 0.7317, 0.7544], ["O", 0.1099, 0.9124, 0.7609], ["O", 0.1716, 0.1466, 0.8104], ["Zr", 0.8548, 0.2739, 0.8806], ["O", 0.8456, 0.1655, 0.9639], ["O", 0.3359, 0.9825, 0.709], ["O", 0.6323, 0.4717, 0.8056], ["O", 0.1531, 0.1627, 0.9103], ["O", 0.098, 0.1367, 0.7211], ["O", 0.8503, 0.6829, 0.9635], ["O", 0.5052, 0.5164, 0.6514], ["O", 0.9019, 0.7903, 0.8953], ["O", 0.8301, 0.1775, 0.6519], ["Y", 0.088, 0.9031, 0.93], ["O", 0.1432, 0.31, 0.6513], ["Zr", 0.9834, 0.167, 0.9334], ["Zr", 0.0981, 0.9213, 0.8078], ["Y", 0.3287, 0.8042, 0.6808], ["O", 0.0912, 0.5003, 0.787], ["O", 0.5307, 0.0217, 0.7643], ["O", 0.4393, 0.7079, 0.8005], ["Y", 0.478, 0.1797, 0.6798], ["Y", 0.9177, 0.935, 0.7471], ["O", 0.376, 0.3853, 0.8469], ["O", 0.5066, 0.009, 0.9609], ["O", 0.4814, 0.9974, 0.6528]]}, "structure_after_r2scan": {"lattice_angstrom": [[9.228, 5.328, 0.0], [-9.228, 5.328, 0.0], [0.0, 0.0, 44.67]], "sites_fractional": [["Si", 0.9972, 0.504, 0.6134], ["Si", 0.1693, 0.8321, 0.6134], ["Si", 0.0006, 0.9941, 0.6129], ["Si", 0.1572, 0.3247, 0.6138], ["Si", 0.328, 0.6577, 0.6128], ["Si", 0.3286, 0.1686, 0.6137], ["Si", 0.5001, 0.5004, 0.6134], ["Si", 0.6656, 0.8354, 0.6146], ["Si", 0.4956, 0.9979, 0.615], ["Si", 0.6615, 0.3302, 0.6134], ["Si", 0.8285, 0.6653, 0.6121], ["Si", 0.8312, 0.1677, 0.6152], ["C", 0.1664, 0.6655, 0.599], ["C", 0.3323, 0.0016, 0.6], ["C", 0.1623, 0.1637, 0.5989], ["C", 0.3288, 0.4924, 0.5999], ["C", 0.4958, 0.8307, 0.6008], ["C", 0.498, 0.3334, 0.5995], ["C", 0.6636, 0.6682, 0.5992], ["C", 0.8337, 0.0012, 0.6006], ["C", 0.6635, 0.1633, 0.6005], ["C", 0.8281, 0.4977, 0.5992], ["C", 0.0001, 0.8288, 0.5991], ["C", 0.9964, 0.3343, 0.6003], ["Si", 0.1666, 0.6665, 0.557], ["Si", 0.3333, 0.0003, 0.5575], ["Si", 0.1659, 0.1663, 0.557], ["Si", 0.3323, 0.498, 0.5573], ["Si", 0.4993, 0.8331, 0.5578], ["Si", 0.4998, 0.3335, 0.5573], ["Si", 0.6659, 0.667, 0.5571], ["Si", 0.8334, 0.0005, 0.5578], ["Si", 0.6661, 0.1656, 0.5577], ["Si", 0.8321, 0.4993, 0.5571], ["Si", 0.0004, 0.8325, 0.557], ["Si", 0.9992, 0.3333, 0.5576], ["C", 0.1667, 0.5, 0.5431], ["C", 0.3333, 0.8333, 0.5431], ["C", 0.1667, 1.0, 0.5431], ["C", 0.3333, 0.3333, 0.5431], ["C", 0.5, 0.6667, 0.5431], ["C", 0.5, 0.1667, 0.5431], ["C", 0.6667, 0.5, 0.5431], ["C", 0.8333, 0.8333, 0.5431], ["C", 0.6667, 1.0, 0.5431], ["C", 0.8333, 0.3333, 0.5431], ["C", 0.0, 0.6667, 0.5431], ["C", 0.0, 0.1667, 0.5431], ["Si", 0.1667, 0.5, 0.5008], ["Si", 0.3333, 0.8333, 0.5008], ["Si", 0.1667, 1.0, 0.5008], ["Si", 0.3333, 0.3333, 0.5008], ["Si", 0.5, 0.6667, 0.5008], ["Si", 0.5, 0.1667, 0.5008], ["Si", 0.6667, 0.5, 0.5008], ["Si", 0.8333, 0.8333, 0.5008], ["Si", 0.6667, 1.0, 0.5008], ["Si", 0.8333, 0.3333, 0.5008], ["Si", 0.0, 0.6667, 0.5008], ["Si", 0.0, 0.1667, 0.5008], ["C", 0.1667, 0.6667, 0.4866], ["C", 0.3333, 0.0, 0.4866], ["C", 0.1667, 0.1667, 0.4866], ["C", 0.3333, 0.5, 0.4866], ["C", 0.5, 0.8333, 0.4866], ["C", 0.5, 0.3333, 0.4866], ["C", 0.6667, 0.6667, 0.4866], ["C", 0.8333, 0.0, 0.4866], ["C", 0.6667, 0.1667, 0.4866], ["C", 0.8333, 0.5, 0.4866], ["C", 0.0, 0.8333, 0.4866], ["C", 0.0, 0.3333, 0.4866], ["Si", 0.1667, 0.6667, 0.4444], ["Si", 0.3333, 0.0, 0.4444], ["Si", 0.1667, 0.1667, 0.4444], ["Si", 0.3333, 0.5, 0.4444], ["Si", 0.5, 0.8333, 0.4444], ["Si", 0.5, 0.3333, 0.4444], ["Si", 0.6667, 0.6667, 0.4444], ["Si", 0.8333, 0.0, 0.4444], ["Si", 0.6667, 0.1667, 0.4444], ["Si", 0.8333, 0.5, 0.4444], ["Si", 0.0, 0.8333, 0.4444], ["Si", 0.0, 0.3333, 0.4444], ["C", 1.0, 0.5, 0.4304], ["C", 0.1667, 0.8333, 0.4304], ["C", 0.0, 0.0, 0.4304], ["C", 0.1667, 0.3333, 0.4304], ["C", 0.3333, 0.6667, 0.4304], ["C", 0.3333, 0.1667, 0.4304], ["C", 0.5, 0.5, 0.4304], ["C", 0.6667, 0.8333, 0.4304], ["C", 0.5, 1.0, 0.4304], ["C", 0.6667, 0.3333, 0.4304], ["C", 0.8333, 0.6667, 0.4304], ["C", 0.8333, 0.1667, 0.4304], ["Si", 1.0, 0.5, 0.388], ["Si", 0.1667, 0.8333, 0.388], ["Si", 0.0, 0.0, 0.388], ["Si", 0.1667, 0.3333, 0.388], ["Si", 0.3333, 0.6667, 0.388], ["Si", 0.3333, 0.1667, 0.388], ["Si", 0.5, 0.5, 0.388], ["Si", 0.6667, 0.8333, 0.388], ["Si", 0.5, 1.0, 0.388], ["Si", 0.6667, 0.3333, 0.388], ["Si", 0.8333, 0.6667, 0.388], ["Si", 0.8333, 0.1667, 0.388], ["C", 0.1667, 0.6667, 0.3739], ["C", 0.3333, 0.0, 0.3739], ["C", 0.1667, 0.1667, 0.3739], ["C", 0.3333, 0.5, 0.3739], ["C", 0.5, 0.8333, 0.3739], ["C", 0.5, 0.3333, 0.3739], ["C", 0.6667, 0.6667, 0.3739], ["C", 0.8333, 0.0, 0.3739], ["C", 0.6667, 0.1667, 0.3739], ["C", 0.8333, 0.5, 0.3739], ["C", 0.0, 0.8333, 0.3739], ["C", 0.0, 0.3333, 0.3739], ["H", 0.1667, 0.6667, 0.3499], ["H", 0.3333, 0.0, 0.3499], ["H", 0.1667, 0.1667, 0.3499], ["H", 0.3333, 0.5, 0.3499], ["H", 0.5, 0.8333, 0.3499], ["H", 0.5, 0.3333, 0.3499], ["H", 0.6667, 0.6667, 0.3499], ["H", 0.8333, 0.0, 0.3499], ["H", 0.6667, 0.1667, 0.3499], ["H", 0.8333, 0.5, 0.3499], ["H", 0.0, 0.8333, 0.3499], ["H", 0.0, 0.3333, 0.3499], ["Si", 0.996, 0.4992, 0.0009], ["Si", 0.1716, 0.8333, 0.0014], ["Si", 0.0026, 0.0005, 0.9997], ["Si", 0.1664, 0.3346, 0.9996], ["Si", 0.3346, 0.6674, 0.0007], ["Si", 0.3373, 0.1672, 0.9989], ["Si", 0.5048, 0.5033, 0.9994], ["Si", 0.672, 0.8346, 0.9998], ["Si", 0.5029, 0.0024, 0.9996], ["Si", 0.6672, 0.3344, 0.9988], ["Si", 0.838, 0.6731, 0.0002], ["Si", 0.836, 0.1657, 0.9998], ["C", 0.1667, 0.6643, 0.0146], ["C", 0.3377, 0.0026, 0.0141], ["C", 0.1698, 0.1686, 0.0128], ["C", 0.3347, 0.5002, 0.0134], ["C", 0.5027, 0.8354, 0.0133], ["C", 0.5017, 0.334, 0.0134], ["C", 0.6696, 0.6687, 0.0141], ["C", 0.8368, 0.0006, 0.0141], ["C", 0.6696, 0.1686, 0.0129], ["C", 0.8314, 0.5014, 0.0139], ["C", 0.0048, 0.8367, 0.0143], ["C", 0.0007, 0.3339, 0.0139], ["Si", 0.1665, 0.6658, 0.0566], ["Si", 0.3345, 0.001, 0.0563], ["Si", 0.1674, 0.167, 0.0559], ["Si", 0.3332, 0.4996, 0.0561], ["Si", 0.5005, 0.8338, 0.0561], ["Si", 0.5003, 0.3333, 0.0559], ["Si", 0.6671, 0.6669, 0.0562], ["Si", 0.834, 0.9998, 0.0563], ["Si", 0.667, 0.1671, 0.0559], ["Si", 0.8322, 0.4999, 0.0562], ["Si", 0.0006, 0.8341, 0.0564], ["Si", 0.0002, 0.3333, 0.0563], ["C", 0.1667, 0.5, 0.0703], ["C", 0.3333, 0.8333, 0.0703], ["C", 0.1667, 1.0, 0.0703], ["C", 0.3333, 0.3333, 0.0703], ["C", 0.5, 0.6667, 0.0703], ["C", 0.5, 0.1667, 0.0703], ["C", 0.6667, 0.5, 0.0703], ["C", 0.8333, 0.8333, 0.0703], ["C", 0.6667, 1.0, 0.0703], ["C", 0.8333, 0.3333, 0.0703], ["C", 0.0, 0.6667, 0.0703], ["C", 0.0, 0.1667, 0.0703], ["Si", 0.1667, 0.5, 0.1127], ["Si", 0.3333, 0.8333, 0.1127], ["Si", 0.1667, 1.0, 0.1127], ["Si", 0.3333, 0.3333, 0.1127], ["Si", 0.5, 0.6667, 0.1127], ["Si", 0.5, 0.1667, 0.1127], ["Si", 0.6667, 0.5, 0.1127], ["Si", 0.8333, 0.8333, 0.1127], ["Si", 0.6667, 1.0, 0.1127], ["Si", 0.8333, 0.3333, 0.1127], ["Si", 0.0, 0.6667, 0.1127], ["Si", 0.0, 0.1667, 0.1127], ["C", 0.1667, 0.6667, 0.1269], ["C", 0.3333, 0.0, 0.1269], ["C", 0.1667, 0.1667, 0.1269], ["C", 0.3333, 0.5, 0.1269], ["C", 0.5, 0.8333, 0.1269], ["C", 0.5, 0.3333, 0.1269], ["C", 0.6667, 0.6667, 0.1269], ["C", 0.8333, 0.0, 0.1269], ["C", 0.6667, 0.1667, 0.1269], ["C", 0.8333, 0.5, 0.1269], ["C", 0.0, 0.8333, 0.1269], ["C", 0.0, 0.3333, 0.1269], ["Si", 0.1667, 0.6667, 0.1691], ["Si", 0.3333, 0.0, 0.1691], ["Si", 0.1667, 0.1667, 0.1691], ["Si", 0.3333, 0.5, 0.1691], ["Si", 0.5, 0.8333, 0.1691], ["Si", 0.5, 0.3333, 0.1691], ["Si", 0.6667, 0.6667, 0.1691], ["Si", 0.8333, 0.0, 0.1691], ["Si", 0.6667, 0.1667, 0.1691], ["Si", 0.8333, 0.5, 0.1691], ["Si", 0.0, 0.8333, 0.1691], ["Si", 0.0, 0.3333, 0.1691], ["C", 1.0, 0.5, 0.1831], ["C", 0.1667, 0.8333, 0.1831], ["C", 0.0, 0.0, 0.1831], ["C", 0.1667, 0.3333, 0.1831], ["C", 0.3333, 0.6667, 0.1831], ["C", 0.3333, 0.1667, 0.1831], ["C", 0.5, 0.5, 0.1831], ["C", 0.6667, 0.8333, 0.1831], ["C", 0.5, 1.0, 0.1831], ["C", 0.6667, 0.3333, 0.1831], ["C", 0.8333, 0.6667, 0.1831], ["C", 0.8333, 0.1667, 0.1831], ["Si", 1.0, 0.5, 0.2255], ["Si", 0.1667, 0.8333, 0.2255], ["Si", 0.0, 0.0, 0.2255], ["Si", 0.1667, 0.3333, 0.2255], ["Si", 0.3333, 0.6667, 0.2255], ["Si", 0.3333, 0.1667, 0.2255], ["Si", 0.5, 0.5, 0.2255], ["Si", 0.6667, 0.8333, 0.2255], ["Si", 0.5, 1.0, 0.2255], ["Si", 0.6667, 0.3333, 0.2255], ["Si", 0.8333, 0.6667, 0.2255], ["Si", 0.8333, 0.1667, 0.2255], ["C", 0.1667, 0.6667, 0.2396], ["C", 0.3333, 0.0, 0.2396], ["C", 0.1667, 0.1667, 0.2396], ["C", 0.3333, 0.5, 0.2396], ["C", 0.5, 0.8333, 0.2396], ["C", 0.5, 0.3333, 0.2396], ["C", 0.6667, 0.6667, 0.2396], ["C", 0.8333, 0.0, 0.2396], ["C", 0.6667, 0.1667, 0.2396], ["C", 0.8333, 0.5, 0.2396], ["C", 0.0, 0.8333, 0.2396], ["C", 0.0, 0.3333, 0.2396], ["H", 0.1667, 0.6667, 0.2635], ["H", 0.3333, 0.0, 0.2635], ["H", 0.1667, 0.1667, 0.2635], ["H", 0.3333, 0.5, 0.2635], ["H", 0.5, 0.8333, 0.2635], ["H", 0.5, 0.3333, 0.2635], ["H", 0.6667, 0.6667, 0.2635], ["H", 0.8333, 0.0, 0.2635], ["H", 0.6667, 0.1667, 0.2635], ["H", 0.8333, 0.5, 0.2635], ["H", 0.0, 0.8333, 0.2635], ["H", 0.0, 0.3333, 0.2635], ["O", 0.2986, 0.886, 0.8039], ["Y", 0.02, 0.6633, 0.8674], ["Y", 0.6323, 0.4424, 0.863], ["O", 0.6633, 0.3316, 0.9611], ["O", 0.9528, 0.2613, 0.8413], ["O", 0.6683, 0.8412, 0.6511], ["Y", 0.747, 0.1745, 0.749], ["O", 0.4748, 0.1637, 0.8344], ["O", 0.6564, 0.1684, 0.9004], ["Zr", 0.5152, 0.1611, 0.9301], ["O", 0.0971, 0.8959, 0.858], ["O", 0.1812, 0.8261, 0.6505], ["O", 0.8213, 0.6705, 0.6486], ["O", 0.0253, 0.6665, 0.8157], ["Y", 0.3514, 0.3571, 0.9332], ["O", 0.1582, 0.3327, 0.9616], ["O", 0.0625, 0.6698, 0.9139], ["Zr", 0.2838, 0.2658, 0.7408], ["Zr", 0.2282, 0.6639, 0.8051], ["O", 0.2245, 0.6342, 0.8495], ["Y", 0.6694, 0.6903, 0.6813], ["O", 0.6471, 0.2545, 0.7151], ["Y", 0.5457, 0.0074, 0.8146], ["O", 0.8354, 0.424, 0.8602], ["O", 0.4595, 0.678, 0.7062], ["O", 0.3089, 0.5042, 0.9075], ["O", 0.2369, 0.4409, 0.7306], ["O", 0.3796, 0.1665, 0.765], ["Y", 0.6568, 0.6975, 0.8039], ["Zr", 0.4198, 0.6183, 0.7507], ["O", 0.0971, 0.6322, 0.7065], ["O", 0.5017, 0.3214, 0.9036], ["O", 0.0107, 0.9833, 0.6492], ["O", 0.3364, 0.0152, 0.9069], ["O", 0.4351, 0.3554, 0.7103], ["O", 0.1856, 0.8329, 0.9656], ["O", 0.866, 0.0626, 0.7622], ["O", 0.6774, 0.8388, 0.9633], ["O", 0.3273, 0.1825, 0.6499], ["O", 0.8522, 0.0509, 0.8974], ["Y", 0.9057, 0.0909, 0.81], ["Y", 0.3867, 0.5767, 0.8644], ["O", 0.3445, 0.1652, 0.9614], ["Y", 0.1524, 0.5397, 0.9335], ["O", 0.7496, 0.1854, 0.7991], ["Y", 0.8279, 0.5343, 0.9344], ["Y", 0.8368, 0.3703, 0.6795], ["O", 0.9424, 0.3032, 0.7156], ["O", 0.0099, 0.0066, 0.9621], ["O", 0.7045, 0.9259, 0.8314], ["Zr", 0.4168, 0.2847, 0.8074], ["O", 0.9795, 0.4937, 0.9644], ["Y", 0.9944, 0.7491, 0.6798], ["Y", 0.7474, 0.8278, 0.876], ["O", 0.6529, 0.3188, 0.6503], ["Y", 0.5179, 0.8281, 0.9369], ["O", 0.3887, 0.4201, 0.775], ["Y", 0.6644, 0.4475, 0.7391], ["Y", 0.2809, 0.126, 0.87], ["O", 0.6365, 0.6655, 0.7539], ["Y", 0.8712, 0.416, 0.8089], ["Zr", 0.0636, 0.4923, 0.7387], ["Y", 0.9663, 0.1029, 0.6794], ["O", 0.3172, 0.6342, 0.6497], ["O", 0.5065, 0.5043, 0.9633], ["O", 0.6114, 0.6321, 0.8496], ["O", 0.8731, 0.8672, 0.7011], ["O", 0.336, 0.6701, 0.9635], ["O", 0.8958, 0.8622, 0.8006], ["O", 0.7911, 0.5674, 0.7038], ["Y", 0.3185, 0.4591, 0.6777], ["O", 0.9909, 0.5212, 0.6496], ["O", 0.543, 0.7761, 0.8914], ["Zr", 0.326, 0.9399, 0.7537], ["O", 0.9917, 0.3347, 0.911], ["O", 0.8509, 0.4281, 0.7582], ["O", 0.2778, 0.7073, 0.755], ["O", 0.1144, 0.8911, 0.7631], ["O", 0.1869, 0.1153, 0.8155], ["Zr", 0.8507, 0.2397, 0.8794], ["O", 0.8474, 0.1588, 0.9633], ["O", 0.3397, 0.9671, 0.7101], ["O", 0.6417, 0.448, 0.8076], ["O", 0.1573, 0.1444, 0.91], ["O", 0.1036, 0.1203, 0.722], ["O", 0.852, 0.6889, 0.9638], ["O", 0.5041, 0.5113, 0.6507], ["O", 0.8058, 0.6421, 0.8898], ["O", 0.8379, 0.18, 0.6527], ["Y", 0.1297, 0.9204, 0.9318], ["O", 0.1416, 0.3068, 0.6513], ["Zr", 0.9829, 0.1506, 0.9339], ["Zr", 0.0981, 0.8945, 0.8104], ["Y", 0.3412, 0.7989, 0.6801], ["O", 0.0875, 0.4716, 0.7864], ["O", 0.5299, 0.995, 0.7653], ["O", 0.4375, 0.6878, 0.7992], ["Y", 0.4686, 0.169, 0.6801], ["Y", 0.9293, 0.9142, 0.7467], ["O", 0.3849, 0.3592, 0.8479], ["O", 0.5086, 0.0088, 0.9617], ["O", 0.4836, 0.9943, 0.6525]]}, "definitions": "The barrier for holes is the channel's valence edge less the insulator's, and that for electrons is the insulator's conduction edge less the channel's. By our own rule, the glass's valence edge passes over one filled level for every 20 anions, which in oxides usually puts it 0.2 to 0.7 eV under the highest, and with nitrogen can put it further. Its conduction edge passes over up to as many empty levels that are spread over fewer than ten atoms.", "notes_on_the_results": {"caveats": ["Half or more of this design's stacks partly crystallised, so its mean barriers aren't those of a wholly amorphous insulator."]}, "run_times": ["r²SCAN and HSE06 on the channel's crystal (8 atoms): 8 s on 16 vCPUs (Intel Xeon).", "melt, quench and vibrations of the glass with PET-MAD, 6 runs (98 atoms): 1,967 to 2,085 s each on 4 vCPUs (AMD EPYC).", "r²SCAN relaxation of the glass in the DFT code, 6 runs (98 atoms): 103 to 769 s each on 16 vCPUs (AMD EPYC, Intel Xeon).", "levels of the glass in the DFT code, once with HSE06 and twice with dielectric-dependent PBE0, 6 runs (98 atoms): 238 to 758 s each on 16 vCPUs (AMD EPYC, Intel Xeon).", "melt and quench of the insulator on the channel with PET-MAD, 10 runs (270 atoms): 672 to 1,290 s each on 16 vCPUs (AMD EPYC, Intel Xeon).", "r²SCAN relaxation of the stack in the DFT code, 10 runs (366 atoms): 202 to 340 s each on 16 vCPUs (Intel Xeon)."]}